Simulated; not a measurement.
{"step": "Ir(CH2CHCH2)2* + O* → Ir(CH2CHCH2)(CH2CCH2)* + OH*", "face": "Ir(211)", "about": "Part of a network of reactions for the thermal atomic layer deposition of Ir on itself. The slab was cut from the crystal at rev-vdW-DF2's lattice (a = 3.859 Å), and is 8.5 Å thick, with its lowest 50% of atoms held. It has (111) terraces three atoms wide, between (100) steps. In rev-vdW-DF2's tests of this slab with Cl, CO and an adatom, a finer k-mesh than the energies' moved an energy of adsorption by up to 0.008 eV (0.4%), a wider cell (where the site was the same) by 0.009 eV (0.5%), and more held layers by 0.02 eV (1.2%), where the percentages are of those energies' mean size.", "method": "Plane-wave PAW DFT in our DFT code. rev-vdW-DF2 made the structures and vibrations, from starts that learned potentials proposed, and r²SCAN+rVV10, optB88-vdW and RPBE are single points on those structures. optB88-vdW is close kin to rev-vdW-DF2, so their agreement shows little, and RPBE has no dispersion, so it binds large fragments too weakly. A star marks what is adsorbed. Each fragment is alone in its cell on a clean face, where a film that grows is crowded and rough. Energies are electronic, with no zero-point energy unless they say so. The slab is Ir72, with its lowest 36 atoms held, in a cell of 1.09 nm² by 25 Å, with a dipole correction. Its k-mesh is 2×2 shifted for structures and 3×3 shifted for energies, which are extrapolated from a Gaussian smearing of 0.2 eV. Each energy had a search for lower electronic states. rev-vdW-DF2's also tested for a magnet, and the other methods have spin only where it found one. Wavenumbers are with the slab held still, so by the reduced mass the stretch of a bond to one of its atoms is too low, by up to about half where that atom is much the lighter. Reactants and products are each at their lowest found, and apart, from runs that aren't among those timed here. Atoms count as bonded within 1.22 times the sum of their covalent radii plus 0.1 Å, and hollows of different stacking aren't told apart.", "search": "The learned potential PET-MAD began 18 scans and 40 guesses with the bonds half made, and refined the lowest, which it also tried at 24 other places. Another learned potential climbed from 32 copies of the lowest tops. DFT tried 4 of the lowest paths, and a lower one may exist. Moves between sites and conformers are taken to be faster than the step. One calculator jumped between all these structures, which is the likely cause of any warning on its trajectory's energy.", "known_errors": ["Against 15 barriers of small molecules on Ru, Rh, Ir and NiAl, derived from measurements (three are those of functionals that match molecular beams, one of them RPBE), the mean absolute error was 0.41 eV (46% of the mean size) in rev-vdW-DF2, 0.50 (55%) in r²SCAN+rVV10, 0.35 (39%) in optB88-vdW and 0.16 (18%) in RPBE. On average rev-vdW-DF2 put the 7 from the gas 0.56 eV (77%) too low, the 5 splittings on the surface 0.29 eV (31%) too low and the 3 recombinations 0.28 eV (22%) too high. In rev-vdW-DF2, 29 differences between them of over 0.2 eV (0.87 on average) were 58% off, and 86% had the right sign. So rev-vdW-DF2 missed our pass mark (0.2 eV and 25%, with differences under 50% off and 85% right in sign). RPBE met it. Trends between faces are barely tested. No measured case had a halogen, a precursor or a large ligand, or was on Mo or a silicide.", "In all 26 whole reactions that were checked against tabulated enthalpies (of metal halides, carbonyls and RuO₄), all four methods put the way from the gaseous precursor to the film too far uphill, by a mean 1.6 to 1.9 eV a molecule (47% to 57% of the mean size). Their spread doesn't show this error, and how it's shared among the steps is unknown.", "A random 162 steps were searched again on PET-MAD alone, about three times as hard and from another seed. In rev-vdW-DF2 its top was over 0.1 eV lower (about 14% of a typical barrier) in 24, and that much higher in 11. Only 10 of the lower ones were converged saddles that lead to the products, and those were at most 0.5 eV lower.", "As a test of the program alone, VASP made r²SCAN+rVV10 single points on the same structures for 1099 steps of smaller fragments without spin. Its barriers differed from our DFT code's by a mean 0.004 eV (0.6% of their mean size), and by at most 0.03."], "outcome": "The top is a saddle that was converged on DFT's forces, with a negative curvature along its mode. DFT relaxations from its two sides gave the structures before and after it. Those could stop at 0.05 eV/Å, so either may be a shelf and no true minimum.", "top_above_the_reactants_eV": {"rev-vdW-DF2": 1.63, "r²SCAN+rVV10": 1.76, "optB88-vdW": 1.72, "RPBE": 1.84, "range": "0.21 eV, 12% of their mean size (0.13 eV without RPBE)"}, "reaction_energy_eV": {"rev-vdW-DF2": -0.09, "r²SCAN+rVV10": -0.18, "optB88-vdW": -0.01, "RPBE": -0.06, "range": "0.17 eV, of values near zero (0.17 eV without RPBE)", "signs": "too near zero to tell"}, "rates": {"about": "By transition-state theory, at kT/h over the highest in free energy of the top and the two sides, with no tunnelling, diffusion or count of equivalent paths. Where two fragments meet, a constant is per site, and is to be multiplied by both coverages. The adsorbate's atoms vibrate harmonically on a rigid slab, with imaginary modes and those under 50 cm⁻¹ raised to that, which understates the entropy of what is loosely bound.", "°C": [200, 300, 400], "forward": {"rev-vdW-DF2_zero_point_change_to_the_top_eV": -0.12, "rev-vdW-DF2_prefactor_over_the_top_at_300_°C_per_s": "8.1e+11", "log10_rate_constant_per_s": {"rev-vdW-DF2": [-4.2, -1.4, 0.6], "r²SCAN+rVV10": [-5.6, -2.6, -0.4], "optB88-vdW": [-5.2, -2.2, -0.1], "RPBE": [-6.5, -3.3, -1.0], "range": [2.3, 1.9, 1.6], "range_without_RPBE": [1.4, 1.2, 1.0]}}, "backward": {"rev-vdW-DF2_zero_point_change_to_the_top_eV": -0.09, "rev-vdW-DF2_prefactor_over_the_top_at_300_°C_per_s": "7.7e+11", "log10_rate_constant_per_s": {"rev-vdW-DF2": [-5.5, -2.5, -0.4], "r²SCAN+rVV10": [-7.9, -4.5, -2.1], "optB88-vdW": [-5.6, -2.6, -0.5], "RPBE": [-7.5, -4.1, -1.8], "range": [2.4, 2.0, 1.7], "range_without_RPBE": [2.4, 2.0, 1.7]}}}, "in_rev-vdW-DF2": {"apart": {"Ir(CH2CHCH2)2*": "Ir to 5 Ir; C to 1 Ir (×3)", "O*": "O to 2 Ir", "Ir(CH2CHCH2)(CH2CCH2)*": "Ir to 5 Ir; C to 2 Ir (×2); C to 1 Ir", "OH*": "O to 2 Ir"}, "along_the_path": {"before": {"eV_against_the_top_on_the_structures_mesh": -0.71, "parting_C5–H6_Å": 1.09, "forming_H6–O18_Å": 2.29, "bonded": "Ir to 5 Ir; C to 1 Ir (×3); O to 2 Ir"}, "top": {"eV_against_the_top_on_the_structures_mesh": 0.0, "parting_C5–H6_Å": 1.34, "forming_H6–O18_Å": 1.29, "bonded": "Ir to 5 Ir; C to 1 Ir (×4); O to 2 Ir"}, "after": {"eV_against_the_top_on_the_structures_mesh": -0.85, "parting_C5–H6_Å": 2.54, "forming_H6–O18_Å": 0.98, "bonded": "Ir to 5 Ir; C to 1 Ir (×4); O to 2 Ir"}}, "at_the_top": {"bonds_to_the_slab_Å": {"Ir1–Ir(s)": [2.59, 2.61, 2.65, 2.7, 2.86], "C2–Ir(s)": [2.13], "C5–Ir(s)": [2.2], "C10–Ir(s)": [2.12], "C15–Ir(s)": [2.12], "O18–Ir(s)": [2.02, 2.02]}, "own_bonds_Å": {"Ir1–C5": 2.28, "C2–C5": 1.5, "C5–H6": 1.34, "Ir1–C7": 2.08, "C5–C7": 1.45, "Ir1–C13": 2.2, "C10–C13": 1.49, "C13–C15": 1.5}, "bader_charge_e": -0.9, "bader_charges_e": {"Ir1": 0.23, "C2": -0.12, "C5": -0.33, "C7": -0.11, "C10": -0.12, "C13": -0.08, "C15": -0.12, "O18": -0.85}, "work_function_eV": {"clean": 5.53, "with_it": 4.72}, "d_band_centre_of_the_bonded_atoms_when_clean_eV": -2.08, "largest_move_of_a_slab_atom_Å": 0.2, "wavenumbers_cm-1": "1401i 95 107 118 131 159 182 187 205 273 308 321 391 424 444 482 497 526 551 580 583 652 683 725 749 867 869 937 963 979 995 1001 1022 1047 1050 1070 1118 1144 1204 1258 1280 1367 1385 1401 1409 2899 2927 2933 2939 2954 2957 3000 3005 3034", "structure_Å": "Ir1 0.00 0.00 0.89; C2 3.06 0.20 1.40; H3 2.79 -0.84 1.65; H4 3.88 0.53 2.06; C5 1.89 1.15 1.45; H6 2.33 2.40 1.62; C7 0.87 1.03 2.47; H8 1.11 0.45 3.37; H9 0.24 1.91 2.67; C10 -2.43 -1.00 2.18; H11 -2.87 -0.13 2.67; H12 -3.04 -1.90 2.36; C13 -0.98 -1.18 2.46; H14 -0.63 -0.71 3.40; C15 -0.46 -2.56 2.21; H16 0.50 -2.77 2.72; H17 -1.19 -3.36 2.41; O18 2.96 3.52 1.52; Ir(s) 1.26 -0.71 -1.39; Ir(s) -0.89 1.07 -1.38; Ir(s) 1.58 1.86 -0.61; Ir(s) -2.36 -0.69 0.09; Ir(s) -0.14 -2.49 0.12; Ir(s) 3.71 0.18 -0.63; Ir(s) 4.15 2.82 0.04; Ir(s) 1.89 4.45 0.09"}}, "run_times": ["a search for a fragment's poses with the learned potential PET-MAD (89 atoms): 967 s on 16 vCPUs (AMD EPYC).", "a search for a step's saddles with the learned potential PET-MAD (90 atoms): 513 s on 16 vCPUs (AMD EPYC).", "rev-vdW-DF2 search for a saddle and its ends in our DFT code, with the learned potential PET-MAD choosing the steps, 2 runs (90 atoms): 520 to 1,802 s each on 16 vCPUs (AMD EPYC, Intel Xeon).", "rev-vdW-DF2 relaxation of a slab in our DFT code (72 atoms): 37 s on 16 vCPUs (AMD EPYC).", "rev-vdW-DF2 single point on a slab in our DFT code, with a search for lower electronic states, 3 runs (72 to 90 atoms): 23 to 347 s each on 16 vCPUs (AMD EPYC).", "r²SCAN+rVV10 single point on a slab in our DFT code, with a search for lower electronic states, 2 runs (72 to 90 atoms): 120 to 685 s each on 16 vCPUs (AMD EPYC, Intel Xeon).", "optB88-vdW single point on a slab in our DFT code, with a search for lower electronic states, 2 runs (72 to 90 atoms): 48 to 75 s each on 16 vCPUs (AMD EPYC).", "RPBE single point on a slab in our DFT code, with a search for lower electronic states, 2 runs (72 to 90 atoms): 37 to 169 s each on 16 vCPUs (AMD EPYC, Intel Xeon).", "searches for saddles and their ends with a learned potential, and not DFT (90 atoms): 37 s on one shared H100.", "rev-vdW-DF2 force constants of an adsorbate by finite differences in our DFT code, 3 runs (90 atoms): 557 to 2,159 s each on 16 vCPUs (AMD EPYC, Intel Xeon)."]}